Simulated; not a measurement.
{"formula": "TlSc3(BO3)4", "space_group": "R32", "property": "electric field gradients and quadrupole couplings", "method": {"name": "r²SCAN", "program": "dft", "known_error": "In our tests on 74 crystals, 83 quadrupole couplings of various elements lay typically 10% from the measured ones, and within 25% four times in five, though small ones can be far off."}, "notes": ["The gradients are for atoms at rest. Vzz is the tensor's principal value of largest size. A coupling is the size of eQVzz/h, for the isotope's tabulated quadrupole moment Q (Stone, IAEA, INDC(NDS)-0833, 2021). A site's number counts its element's sites in the structure's order.", "Spin–orbit coupling is left out, which can move the gradients at and beside Tl. In our tests it moved some heavy elements' by next to nothing, and Bi's in Bi₂Se₃ by over half.", "We haven't compared a gradient at Tl with measurement, so the known error doesn't cover it.", "The remaining notes are on the crystal's structure and ground state.", "The gap in r²SCAN is typically 20 to 30% too narrow, by our tests."], "caution": "Some of these results are doubtful; see the notes after them.", "structure": {"cell": {"a": 9.768, "c": 7.836}, "sites": [["Tl", "3a", 0, 0, 0], ["Sc", "9d", 0.546, 0, 0], ["B", "3b", 0, 0, 0.5], ["B", "9e", 0.4571, 0, 0.5], ["O", "9e", 0.5962, 0, 0.5], ["O", "9e", 0.8597, 0, 0.5], ["O", "18f", 0.0162, 0.2069, 0.1745]], "relaxed_in": "r²SCAN", "starting_structure": "a calculated one from the Alexandria database"}, "values": {"sites": {"Tl": {"Vzz_1e21_V_per_m2": -5.42, "asymmetry": 0.0}, "Sc": {"Vzz_1e21_V_per_m2": -1.99, "asymmetry": 0.38, "isotope": "45Sc", "quadrupole_coupling_size_MHz": 10.6, "highest_NQR_line_MHz": 2.23}, "B1": {"Vzz_1e21_V_per_m2": 2.84, "asymmetry": 0.0, "Vzz_axis": "along c", "isotope": "11B", "quadrupole_coupling_size_MHz": 2.79, "highest_NQR_line_MHz": 1.39}, "B2": {"Vzz_1e21_V_per_m2": 2.76, "asymmetry": 0.04, "Vzz_axis": "along c", "isotope": "11B", "quadrupole_coupling_size_MHz": 2.7, "highest_NQR_line_MHz": 1.35}, "O1": {"Vzz_1e21_V_per_m2": -5.84, "asymmetry": 0.82, "isotope": "17O", "quadrupole_coupling_size_MHz": 3.61, "highest_NQR_line_MHz": 0.984}, "O2": {"Vzz_1e21_V_per_m2": -5.81, "asymmetry": 0.83, "isotope": "17O", "quadrupole_coupling_size_MHz": 3.6, "highest_NQR_line_MHz": 0.978}, "O3": {"Vzz_1e21_V_per_m2": -6.71, "asymmetry": 0.79, "isotope": "17O", "quadrupole_coupling_size_MHz": 4.16, "highest_NQR_line_MHz": 1.14}}}, "ground_state": {"method": "r²SCAN", "program": "dft", "energy_above_hull_meV_per_atom": 21, "magnetic_order": "none"}, "notes_on_the_results": {"notes": ["By Löwdin's projections, B1's p orbital along the axis of Vzz holds 0.50 electrons, and the two across it 0.64 each on average; B2's p orbital along the axis of Vzz holds 0.51 electrons, and the two across it 0.64 each on average. These counts move charge from anions to cations, so they compare only between sites with like neighbours, and to about 0.03 electron. In our tests an imbalance of under 0.2 electron followed the gradient poorly.", "Where the asymmetry is near 1, Vzz's sign and axis say little."]}, "run_times": {"this_property": ["r²SCAN single point with electric field gradients (20 atoms, 176 k-points): 28 s on 4 vCPUs (Intel Xeon).", "r²SCAN single point (20 atoms, 176 k-points): 48 s on 4 vCPUs (Intel Xeon).", "Together these used 5.1 vCPU-minutes."]}}